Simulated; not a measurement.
{"formula": "Cr2GeN", "space_group": "R-3m", "property": "magnetic moments under pressure", "method": {"name": "r²SCAN, from cells of slightly less and more volume with the shape and atoms relaxed, at 0 K", "program": "dft", "known_error": "In our tests of r²SCAN on three strongly magnetic metals, the net moment's fall with pressure was within 12% of the measured one in two of them, but three times too small in YFe₂, and in 29 crystals whose d ln m/d ln V was 1 or more, another meta-GGA found no magnetic order in half, and typically differed by a factor of two in the rest."}, "notes": ["r²SCAN can give V, Cr or Mn moments that are too large, or that the real metal lacks, and may then make it far too soft. In one test, on ten metals in which a third or more of the atoms were of those elements and had at least 1 μB, three bulk moduli were 24 to 43% below the measured ones, and the rest within 18%.", "The remaining notes are on the crystal's structure and ground state.", "r²SCAN can give a metal moments that are too large, or that the real one lacks, and can choose the wrong order."], "caution": "The crystal's structure or ground state is in some doubt; see the notes after the results.", "values": {"log_moment_slope_with_log_volume": 1.08, "hydrostatic_bulk_modulus_GPa": 135}, "structure": {"cell": {"a": 2.949, "c": 19.031}, "sites": [["Cr", "6c", 0, 0, 0.2259], ["Ge", "3a", 0, 0, 0], ["N", "3b", 0, 0, 0.5]], "relaxed_in": "r²SCAN", "starting_structure": "a calculated one from the Alexandria database"}, "ground_state": {"method": "r²SCAN", "program": "dft", "energy_above_hull_meV_per_atom": 89, "magnetic_order": "antiferromagnetic"}, "notes_on_the_results": {"notes": ["With 2% less and more volume (steps of 0.02 in ln V), and the shape and atoms relaxed, in the same magnetic order, the pressure changes by +2.82 and −2.57 GPa, which is a bulk modulus of 135 GPa. Each 1% of volume changes a by 0.36% and c by 0.29%.", "The integral of the spin density's size, which is 1.50 μB per atom, changes by −2.20% when squeezed and by +2.11% when stretched, so d ln m/d ln V is 1.08.", "The remaining notes are on the crystal's structure and ground state.", "In its magnetic order, a distortion strains the crystal by up to 2.3% and shifts atoms by up to 0.02 Å, which is averaged out in the structure that is given."]}, "run_times": {"this_property": ["r²SCAN relaxation in a fixed cell, 7 runs (16 atoms, 490 k-points, spin-polarised): from 43 s (2 steps) to 3.9 min (5 steps) on 16 vCPUs, summing to 14 min."]}}